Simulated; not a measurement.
{"formula": "C8H16CoO12", "space_group": "P-1", "property": "refractive index and optical absorption", "method": {"name": "r²SCAN+U+rVV10 by independent particles, moved to HSE06's gap, without excitons, local fields, phonons or spin–orbit coupling", "program": "dft", "known_error": "We have no test on magnets, and in our tests on 54 other crystals with direct gaps over 1.2 eV, it missed the refractive index measured below the gap by 3% on average."}, "notes": ["In a magnet one shift for all transitions is crude, and those within an ion's own shell, which colour many such crystals, are missing. Local fields would lower the index and the absorption most for light polarised perpendicular to its chains.", "The onsets share the error of HSE06's gap. In our tests on 44 magnetic insulators of 3d metals, HSE06 missed the measured gap, mostly an edge of absorption, by 0.7 eV on average, and was usually too wide.", "Coordinates of k are in the reciprocal axes of the conventional cell.", "The remaining notes are on the crystal's structure and ground state.", "In our tests on oxides, the gap in r²SCAN with a U missed measured ones by 0.5 eV on average, and was about as often too wide as too narrow.", "r²SCAN+U+rVV10 can choose the wrong magnetic order, or give one to a crystal that really has none."], "caution": "The crystal's structure or ground state is in some doubt; see the notes after the results.", "structure": {"cell": {"a": 6.619, "b": 8.53, "c": 12.213, "alpha": 87.95, "beta": 85.75, "gamma": 71.15}, "sites": [["Co", "2i", 0.0309, 0.4971, 0.2042], ["H", "2i", 0.1199, 0.7322, 0.8885], ["H", "2i", 0.1235, 0.2019, 0.1446], ["H", "2i", 0.1013, 0.3125, 0.9742], ["H", "2i", 0.1305, 0.2136, 0.8625], ["H", "2i", 0.1702, 0.6954, 0.4907], ["H", "2i", 0.1708, 0.9125, 0.7365], ["H", "2i", 0.2533, 0.6119, 0.6915], ["H", "2i", 0.2737, 0.4446, 0.6356], ["H", "2i", 0.2612, 0.3742, 0.4302], ["H", "2i", 0.4235, 0.8529, 0.8648], ["H", "2i", 0.3345, 0.6055, 0.1228], ["H", "2i", 0.3646, 0.8847, 0.162], ["H", "2i", 0.3685, 0.7966, 0.9835], ["H", "2i", 0.4255, 0.4113, 0.1074], ["H", "2i", 0.4307, 0.2555, 0.8826], ["H", "2i", 0.5002, 0.8398, 0.3355], ["C", "2i", 0.002, 0.0847, 0.5951], ["C", "2i", 0.0086, 0.1756, 0.695], ["C", "2i", 0.0955, 0.8284, 0.4956], ["C", "2i", 0.0976, 0.9114, 0.5907], ["C", "2i", 0.3116, 0.1669, 0.305], ["C", "2i", 0.4092, 0.0822, 0.405], ["C", "2i", 0.4086, 0.1727, 0.4996], ["C", "2i", 0.5013, 0.9104, 0.4073], ["O", "2i", 0.0138, 0.2952, 0.1094], ["O", "2i", 0.0625, 0.6693, 0.308], ["O", "2i", 0.0889, 0.09, 0.7789], ["O", "2i", 0.1575, 0.3095, 0.897], ["O", "2i", 0.2183, 0.3229, 0.3107], ["O", "2i", 0.1948, 0.8255, 0.678], ["O", "2i", 0.2536, 0.4984, 0.7067], ["O", "2i", 0.295, 0.5078, 0.1059], ["O", "2i", 0.3232, 0.0867, 0.2181], ["O", "2i", 0.3234, 0.3399, 0.5027], ["O", "2i", 0.3629, 0.7762, 0.9045], ["O", "2i", 0.4117, 0.7845, 0.1178]], "relaxed_in": "r²SCAN+U+rVV10 (U = 2.3 eV on Co)", "starting_structure": "a measured one from the Crystallography Open Database"}, "values": {"refractive_index_at_long_wavelengths": 1.7, "electronic_permittivity": 2.88, "refractive_index_at_589_nm": 1.76, "refractive_index_at_589_nm_by_polarisation": {"at 24° from a": 1.55, "at 33° from b": 1.84, "at 24° from c": 1.88}, "birefringence_at_long_wavelengths": 0.276, "birefringence_at_589_nm": 0.331, "abbe_number": 11, "onset_of_direct_absorption_at_1_per_μm_eV": 2.92, "onset_above_band_gap_eV": 0.06, "onset_of_direct_absorption_at_10_per_μm_eV": 3.28, "direct_absorption_at_589_nm_per_μm": 0, "efficiency_of_an_ideal_solar_cell_0.5_μm_thick_by_direct_absorption_percent": 5.1}, "ground_state": {"method": "r²SCAN+U+rVV10", "program": "dft", "energy_above_hull_meV_per_atom": 83, "magnetic_order": "antiferromagnetic", "kind_of_order_is_decided_in_this_method": false}, "notes_on_the_results": {"notes": ["Every transition is moved up by 0.71 eV, which makes the least direct gap 2.92 eV, as in HSE06. The band gap in HSE06 is 2.87 eV, and without phonons nothing is absorbed between the two.", "The transition across r²SCAN+U+rVV10's least direct gap, at the zone-boundary point k = (0, 0, 0.5), is weak: its Kane energy 2|p|²/m is 0.10 eV, as a mean over polarisations. The first transition at that point whose mean Kane energy is 1 eV or more lies 1.51 eV higher.", "Some polarisation reaches 1 per μm at 2.92 eV, and at 3.26 eV all of them do, a spread of 0.34 eV. The first polarisation lies at 36° from c and the last at 26° from b, 79° apart.", "Up to 10 eV, the mean ε₂, smoothed by 0.1 eV, has 5 peaks, of which the lowest in energy and the most prominent are 1.7 at 3.6 eV, 2.6 at 5.2 eV, 1.3 at 6.6 eV and 1.8 at 7.4 eV.", "Sunlight (AM1.5G) offers 2.6 mA/cm² above the band gap of 2.87 eV, of which a film 500 nm thick on a mirror, with no reflection at its front, absorbs 2.2 by direct transitions. With only the radiative loss of a perfect absorber with that gap, a film's efficiency would be 5.1%.", "The remaining notes are on the crystal's structure and ground state.", "Its volume ends 7% smaller than in the measured structure from which it began. The calculation leaves out thermal and zero-point expansion.", "The magnetic order is undecided, since the lowest states are too close to rank with confidence."]}, "run_times": {"this_property": ["HSE06 single point with band energies (74 atoms, 18 k-points, bands at 6 k-points, spin-polarised): 3.3 min on 32 vCPUs (AMD EPYC).", "r²SCAN+U+rVV10 single point with independent-particle optics (74 atoms, 80 k-points, 40-point k-mesh for the optics, 313 bands, k·p interpolation between the k-points, spin-polarised): 6.6 min on 16 vCPUs (AMD EPYC).", "r²SCAN+U+rVV10 single point with independent-particle optics (74 atoms, 80 k-points, 1 k-point for the optics, 103 empty bands, spin-polarised): 11 min on 16 vCPUs (AMD EPYC).", "Together these used 6.4 vCPU-hours."]}}